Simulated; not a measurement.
{"formula": "VO2", "space_group": "P1", "property": "dielectric response", "method": {"name": "r²SCAN+U (U = 1 eV on V) finite displacements for the vibrations and the Born charges, by forces and Berry phases, and HSE06 perturbation theory for the electronic permittivity, at 0 K, in its magnetic order", "program": "dft", "known_error": "In our tests of this method on magnetic insulators in which HSE06 gave a value, most of them with a U, the electronic permittivity was typically 5% from the measured one (12 crystals, whose mean errors reached 10%), and the static one typically 7% (15, many measured at room temperature, whose mean errors reached 21%)."}, "notes": ["Perturbation theory here doesn't take r²SCAN with spin, so the electronic permittivity is HSE06's, on the same structure.", "The indices and the reflectance, at normal incidence, hold well below the gap and above the vibrations, and the polarisability is by Clausius and Mossotti's relation. A single permittivity is a mean over directions, and the single index and the reflectance follow from the mean electronic permittivity. The principal indices are listed lowest first, and the birefringence is their spread.", "Tensors have x along a and y in the plane of a and b, and a Born tensor is that of the atom at its site's listed position, with a row for each direction of the field. An element's sites are numbered in the structure's order.", "The listed frequencies are harmonic, at Γ and transverse, with each degenerate set given once. Stability away from Γ wasn't calculated.", "The static permittivity is for a cell that keeps its shape, so it leaves out any part from a piezoelectric strain.", "The remaining notes are on the crystal's structure and ground state.", "r²SCAN+U can choose the wrong magnetic order, or give one to a crystal that really has none.", "A U can give moments to a compound with one d electron that really has none, as it does the metal SrVO₃, and VO₂, whose ions really pair.", "With a U, an order of the d orbitals can distort a crystal far more than it really does."], "caution": "Some of these results are doubtful; see the notes after them.", "values": {"static_permittivity": 34.0, "electronic_permittivity": 7.02, "ionic_permittivity": 26.9, "refractive_index": 2.65, "principal_refractive_indices": [2.588, 2.655, 2.706], "birefringence": 0.119, "reflectance_below_the_gap": 0.204, "electronic_polarisability_Å3_per_formula_unit": 4.85, "static_permittivity_tensor": [[34.3, -2.2, 1.9], [-2.2, 37.2, 2.6], [1.9, 2.6, 30.4]], "electronic_permittivity_tensor": [[7.01, -0.1, 0.11], [-0.1, 7.28, 0.12], [0.11, 0.12, 6.78]], "born_charges_e": [{"site": "V1", "mean": 5.35, "tensor": [[5.83, -0.25, -0.2], [1.29, 5.62, -0.06], [1.09, 0.18, 4.61]]}, {"site": "V2", "mean": 5.66, "tensor": [[6.28, 0.79, 0.24], [-1.61, 5.73, -0.44], [0.23, -0.02, 4.97]]}, {"site": "V3", "mean": 4.15, "tensor": [[4.49, 0.02, 1.43], [0.3, 3.3, -0.25], [0.44, 0.51, 4.65]]}, {"site": "V4", "mean": 5.52, "tensor": [[5.71, 0.55, -1.27], [1.06, 5.36, 0.48], [0.83, -0.55, 5.48]]}, {"site": "V5", "mean": 5.63, "tensor": [[5.1, -1.43, -0.75], [0.04, 7.09, 0.01], [-0.84, 0.75, 4.69]]}, {"site": "V6", "mean": 4.9, "tensor": [[4.01, -1.0, 0.28], [-1.15, 4.75, 1.08], [0.08, 0.36, 5.95]]}, {"site": "V7", "mean": 5.86, "tensor": [[5.79, -1.04, 1.33], [-0.51, 6.34, -0.34], [-0.53, 0.31, 5.46]]}, {"site": "O1", "mean": -2.9, "tensor": [[-3.29, 1.51, 1.51], [1.55, -3.01, -0.12], [1.54, -0.24, -2.41]]}, {"site": "O2", "mean": -2.79, "tensor": [[-3.33, -2.04, 0.21], [-2.11, -3.04, 0.14], [-0.12, -0.29, -1.99]]}, {"site": "O3", "mean": -2.26, "tensor": [[-2.68, 0.68, -1.84], [1.09, -1.93, 0.55], [-1.52, 0.02, -2.17]]}, {"site": "O4", "mean": -2.62, "tensor": [[-3.13, -1.4, -1.7], [-1.53, -2.47, -0.67], [-1.25, -0.36, -2.25]]}, {"site": "O5", "mean": -2.75, "tensor": [[-3.52, 2.66, -0.67], [1.51, -2.59, -0.29], [-0.17, -0.09, -2.14]]}, {"site": "O6", "mean": -1.77, "tensor": [[-2.06, -0.06, 1.48], [-0.39, -0.87, 0.69], [1.11, 0.11, -2.36]]}, {"site": "O7", "mean": -2.84, "tensor": [[-1.05, 0.04, -0.3], [0, -3.59, -0.87], [0.03, -0.09, -3.88]]}, {"site": "O8", "mean": -2.81, "tensor": [[-2.78, 1.94, -0.08], [1.52, -2.69, -1.21], [-1.01, 0.22, -2.96]]}, {"site": "O9", "mean": -3.05, "tensor": [[-2.96, -1.04, 1.59], [-2.02, -4.05, 0.5], [0.79, -0.66, -2.16]]}, {"site": "O10", "mean": -2.88, "tensor": [[-3.3, -1.36, -1.57], [-0.6, -2.47, -0.07], [-1.64, -0.28, -2.89]]}, {"site": "O11", "mean": -2.69, "tensor": [[-2.24, -0.46, -1.14], [-0.92, -3.31, 0.5], [-0.78, 0.46, -2.53]]}, {"site": "O12", "mean": -1.73, "tensor": [[-2.67, 0.25, 1.74], [0.29, -0.36, -0.01], [1.28, 0.07, -2.16]]}, {"site": "O13", "mean": -2.88, "tensor": [[-3.24, 2.17, -0.35], [2.2, -3.26, 0.17], [0.44, -0.35, -2.14]]}, {"site": "O14", "mean": -3.09, "tensor": [[-0.96, -0.5, 0.06], [0, -4.55, 0.2], [0, -0.05, -3.75]]}], "infrared_active_frequencies_cm-1": [152, 166, 170, 185, 189, 196, 208, 217, 219, 228, 235, 248, 259, 263, 282, 285, 290, 304, 312, 319, 321, 327, 332, 346, 351, 352, 357, 358, 365, 377, 388, 396, 402, 411, 416, 424, 440, 444, 447, 460, 468, 471, 480, 491, 509, 526, 527, 545, 567, 577, 594, 603, 611, 625, 647, 667, 700, 711, 759, 805], "permittivity_that_each_adds": [0.66, 1.03, 0.51, 1.15, 0.67, 1.37, 1.26, 0.19, 1.37, 0.47, 0.65, 0.64, 0.57, 0.29, 1.38, 0.78, 1.75, 0.98, 0.48, 0.92, 1.65, 0.22, 0.18, 0.48, 0.54, 0.3, 0.24, 0.43, 0.01, 0.15, 0.08, 0.31, 0.14, 0.03, 0.23, 0.06, 0.19, 0.26, 0.32, 0.2, 0.11, 0.15, 0.57, 0.38, 0.32, 0.02, 0.35, 0.4, 0.2, 0.5, 0.07, 0.21, 0.15, 0.04, 0.1, 0.02, 0.06, 0.01, 0.06, 0.03], "other_optical_frequencies_cm-1": [], "highest_polar_longitudinal_frequency_cm-1": 859}, "measured": ["Measured on VO2 (P21/c): electronic permittivity 9.7.", "Measured on VO2 (P21/c): electronic permittivity 12 (295 K, infrared micro-transmission).", "Measured on VO2 (low-temperature phase, P21/c): highest zone-centre phonon 710 cm⁻¹ (infrared-active, E perpendicular to a_m, infrared spectroscopy).", "Measured on VO2 (P21/c): refractive index 2.59.", "Measured on VO2 (P21/c): refractive index 2.51 (at 630 nm).", "Measured on VO2 (monoclinic, P21/c): static permittivity 30 (low-temperature insulating phase, approximate)."], "structure": {"cell": {"a": 4.527, "b": 7.328, "c": 7.349, "alpha": 60.96, "beta": 89.51, "gamma": 89.96}, "sites": [["V", "1a", 0, 0, 0], ["V", "1a", 0.0004, 0.6836, 0.8184], ["V", "1a", 0.4875, 0.601, 0.2102], ["V", "1a", 0.4916, 0.391, 0.688], ["V", "1a", 0.5051, 0.8527, 0.4249], ["V", "1a", 0.5069, 0.2873, 0.1165], ["V", "1a", 0.9883, 0.1641, 0.5202], ["O", "1a", 0.2331, 0.8999, 0.5714], ["O", "1a", 0.2362, 0.1947, 0.732], ["O", "1a", 0.2385, 0.7512, 0.0238], ["O", "1a", 0.2531, 0.0412, 0.1554], ["O", "1a", 0.2626, 0.4765, 0.8712], ["O", "1a", 0.2699, 0.3287, 0.296], ["O", "1a", 0.3213, 0.6066, 0.444], ["O", "1a", 0.7294, 0.2265, 0.9277], ["O", "1a", 0.7292, 0.813, 0.2033], ["O", "1a", 0.7349, 0.6551, 0.6425], ["O", "1a", 0.7393, 0.0944, 0.3472], ["O", "1a", 0.749, 0.5218, 0.0557], ["O", "1a", 0.7506, 0.363, 0.4919], ["O", "1a", 0.8374, 0.9432, 0.7805]], "relaxed_in": "r²SCAN+U (U = 1 eV on V)", "starting_structure": "a calculated one from the Open Quantum Materials Database"}, "ground_state": {"method": "r²SCAN+U", "program": "dft", "energy_above_hull_meV_per_atom": 33, "magnetic_order": "ferromagnetic"}, "notes_on_the_results": {"notes": ["Of the 26.9 that the ions add to the mean permittivity, 1.75 comes from the vibration at 290 cm⁻¹ (kinetic energy 67% O and 33% V). The lowest vibration that adds 0.1 or more is at 152 cm⁻¹ (82% V and 18% O), and adds 0.66. The polar vibrations' mean frequency, weighted by what each adds and taken over inverse squares, is 256 cm⁻¹.", "The lowest optical vibration's kinetic energy is 82% V and 18% O, and the highest one's 85% O and 15% V.", "Where the gap without exact exchange is narrow or closed, as it is here, HSE06's electronic permittivity can be far off.", "For comparison, the crystal was relaxed again and calculated wholly in PBEsol, with a U of 2.4 eV on V. Its volume there is 1.0% smaller. Its gap on the k-mesh is then 0.39 eV. That gives a mean electronic permittivity of 13.09 and a static one of 41.1, with the lowest vibration at 154 cm⁻¹. That relaxation, and any run in PBEsol with phonons or Berry phases, count in this record's times, but not in its values.", "The remaining notes are on the crystal's structure and ground state.", "The crystal's relaxation began in space group P3 with 21 atoms in the primitive cell, and didn't keep that symmetry.", "The crystal lies 33 meV per atom above another structure of this formula, one from our own calculations in space group P2_1/c.", "Another structure of this formula, a measured one (COD 3000344) in space group P2_1/c, lies 24 meV per atom below the crystal."]}, "run_times": {"this_property": ["r²SCAN+U finite-difference Γ-point phonons with their ground state (21 atoms, 200 k-points, spin-polarised): 2.0 h on 16 vCPUs (Intel Xeon).", "r²SCAN+U single point with Berry-phase polarisation, 127 runs (21 atoms, 200 k-points, spin-polarised): 53 s to 2.3 min each on 16 vCPUs (Intel Xeon), summing to 2.9 h.", "HSE06 single point (21 atoms, 45 k-points, spin-polarised): 11 min on 16 vCPUs (Intel Xeon).", "HSE06 DFPT permittivity and Born charges with their ground state (21 atoms, 45 k-points, further k-points of its own for the field's response, spin-polarised): 18 min on 32 vCPUs (Intel Xeon).", "PBEsol+U single point, 4 runs (21 atoms, spin-polarised): from 29 s (36 k-points, light settings) to 60 s (45 k-points) on 4 vCPUs (Intel Xeon), summing to 3.0 min.", "PBEsol+U single point (21 atoms, 288 k-points, spin-polarised): 92 s on 16 vCPUs (Intel Xeon).", "PBEsol+U search for the lowest filling of the orbitals, 2 runs (21 atoms, 12 k-points, spin-polarised, light settings): 25 s to 3.9 min each on 4 vCPUs (Intel Xeon).", "PBEsol+U relaxation, 2 runs (21 atoms, spin-polarised): 75 s (200 k-points, 2 steps) and 1.8 min (96 k-points, 10 steps) on 16 vCPUs (Intel Xeon).", "PBEsol+U single point with band energies, 3 runs (21 atoms, 200 k-points, spin-polarised): from 50 s (bands at 30 k-points) to 1.8 min (bands at 346 k-points) on 16 vCPUs (Intel Xeon), summing to 3.5 min.", "PBEsol+U DFPT Γ-point phonons, permittivity and Born charges with their ground state (21 atoms, 200 k-points, further k-points of its own for the field's response, spin-polarised): 24 min on 16 vCPUs (Intel Xeon).", "Together these used 100 vCPU-hours."]}}